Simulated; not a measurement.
{"material": "ScNi₂Ga on Si(001)", "family": "metallic compounds on silicon and germanium", "design": {"semiconductor": "Si", "face": "(001)", "contact": "ScNi2Ga"}, "name": "ScNi₂Ga on Si(001)", "semiconductor": "Si", "semiconductor_face": "(001)", "contact": "ScNi2Ga", "contact_structure": "relaxed from COD 1523490", "contact_space_group": "Fm-3m", "spin": "none, so any magnetic order is left out", "terminating_element": null, "segregated_element": null, "method": "Periodic cells of alternating semiconductor and contact, each with two interfaces and its own orientation of the contact, which takes the strain. The learned potential PET-MAD chose each cell's endings and arrangement. Our DFT code then relaxed all but the semiconductor's middle in r²SCAN (PAW, 480 eV). A barrier joins r²SCAN's Fermi level to the bulk's HSE06 band edges through the electrostatic potential in that middle, with spin–orbit coupling in the valence edge. It and the interface energy are means of the cell's two interfaces. The interface energy is against the bulk semiconductor and the strained contact, whose strain energy is the learned potential's, at the chemical potentials given, which are in the middle of any range that is left free, and against the pure element for any added atoms. That with no reservoir has each cell at the potentials that favour it least, of those that the two crystals allow. A relaxation has settled once its forces are under 0.12 eV/Å and the next step promises under 0.03 eV, or once they are under 0.35 eV/Å and two steps have gained under 0.03 eV.", "check_against_measurements": {"summary": "This method failed its comparison with measurements on such contacts. Against published barriers of 12 compound contacts on Si and Ge, half of them sputtered nitrides and most with one reading, it was 0.30 eV off (root mean square). The difference between two contacts was 0.36 eV off, which is worse than the 0.26 eV of predicting none, and had the right sign in only 7 of 18 pairs that differ by 0.2 eV or more. Three of the nitrides, including the worst miss, had an amorphous layer at the interface, which the calculation lacks, but it fails without them too. SiGe and interface energies are unchecked. So these values are this method's, and aren't known to be a real contact's.", "properties": {}}, "notes": ["every interface is clean and at 0 K; the search lets the outer 3 to 4 Å of each crystal mix, which for a reactive metal can take up most or all of the contact, as that may be only 11 Å thick", "the search is short and can miss the lowest arrangement, and the barriers have no image lowering or band bending", "the k-mesh is shifted to leave out the zone's centre, so states at a band's very edge aren't sampled; a negative barrier means that the Fermi level lies in the band, and its size is rough", "VASP supplied the band edges' small steps from the k-mesh to the true extrema, and the spin–orbit shift"], "caution": "Some of these results are doubtful; see the notes after them.", "electron_barrier_eV": 0.25, "hole_barrier_eV": 0.87, "hse06_band_gap_eV": 1.12, "interface_energy_J_per_m2": 0.02, "interface_energy_with_no_reservoir_J_per_m2": 0.27, "values_are": "means over the cells", "cells_without_a_result": 0, "barrier_standard_error_eV": 0.16, "barrier_standard_error_is": "from the difference between a cell's two interfaces", "chemical_potentials_against_the_elements_eV": {"Si": 0.0, "Sc": -0.76, "Ni": -0.38, "Ga": -0.76}, "cells": [{"contact_face": "(100)", "contact_strains_percent": [1.6, 1.6], "area_angstrom2": 74.0, "formula": "Ga16Ni38Sc19Si89", "electron_barrier_eV": 0.25, "hole_barrier_eV": 0.87, "interface_energy_J_per_m2": 0.02, "rough_electron_barriers_at_the_semiconductors_upper_and_lower_faces_from_the_field_in_its_middle_eV": [0.41, 0.1], "depth_of_the_deepest_atom_whose_bonding_differs_from_the_bulks_angstrom": 5.5, "k_mesh": [4, 4, 1], "largest_force_eV_per_angstrom": 0.101, "relaxation_settled": true, "thickest_mixed_layer_angstrom": 3.5, "contact_atoms": 73, "contact_atoms_over_3.6_angstrom_from_the_semiconductors": 37, "structure_from_the_learned_potential": {"lattice_angstrom": [[3.846, 7.693, 0.0], [-7.693, 3.846, 0.0], [1.444, -0.412, 36.971]], "species": ["Ni", "Ni", "Ni", "Ni", "Ni", "Ni", "Ni", "Ni", "Ga", "Ga", "Ga", "Ga", "Sc", "Sc", "Sc", "Ni", "Sc", "Ni", "Si", "Ni", "Si", "Ni", "Ni", "Si", "Si", "Si", "Ni", "Ni", "Si", "Ni", "Sc", "Si", "Si", "Si", "Si", "Sc", "Si", "Si", "Si", "Si", "Si", "Si", "Si", "Si", "Si", "Si", "Si", "Si", "Si", "Si", "Si", "Si", "Si", "Si", "Si", "Si", "Si", "Si", "Si", "Si", "Si", "Si", "Si", "Si", "Si", "Si", "Si", "Si", "Si", "Si", "Si", "Si", "Si", "Si", "Si", "Si", "Si", "Si", "Si", "Si", "Si", "Si", "Si", "Si", "Si", "Si", "Si", "Si", "Si", "Si", "Si", "Si", "Si", "Si", "Si", "Si", "Si", "Si", "Si", "Si", "Si", "Si", "Si", "Si", "Si", "Si", "Si", "Si", "Si", "Si", "Sc", "Si", "Ni", "Ni", "Ni", "Si", "Si", "Si", "Si", "Ni", "Sc", "Ni", "Ni", "Sc", "Sc", "Ga", "Sc", "Ga", "Ga", "Ga", "Ni", "Ni", "Ni", "Ni", "Ni", "Ni", "Ni", "Ni", "Sc", "Sc", "Sc", "Sc", "Ga", "Ga", "Ga", "Ga", "Ni", "Ni", "Ni", "Ni", "Ni", "Ni", "Ni", "Ni", "Sc", "Sc", "Sc", "Sc", "Ga", "Ga", "Ga", "Ga"], "cartesian_positions_angstrom": [[-4.366, 6.378, -14.593], [0.469, 1.574, -14.567], [-3.319, 3.617, -14.625], [-0.63, 4.366, -14.578], [2.323, 5.386, -14.352], [-1.845, 6.808, -14.189], [2.07, 7.855, -13.956], [-3.266, 10.67, -13.79], [-5.229, 4.522, -13.304], [-1.432, 2.399, -13.272], [-3.412, 8.308, -13.044], [0.133, 6.157, -13.052], [-0.389, 9.182, -13.13], [1.398, 3.444, -12.793], [-2.449, 4.782, -12.378], [0.256, 1.091, -12.029], [2.562, 6.552, -11.867], [-1.741, 7.195, -11.688], [-2.392, 10.61, -11.592], [-2.204, 1.582, -11.109], [-3.916, 6.818, -10.96], [-5.039, 4.891, -10.9], [0.19, 5.293, -10.703], [0.236, 7.589, -10.598], [-0.401, 3.023, -10.639], [-3.904, 2.911, -10.358], [-3.459, 8.991, -10.21], [-5.916, 7.33, -9.911], [-1.971, 7.261, -9.478], [-2.814, 5.111, -9.523], [-7.446, 4.253, -9.468], [2.17, 5.695, -9.243], [-1.765, 9.801, -8.855], [-1.934, 1.978, -8.892], [-4.939, 5.641, -8.735], [-0.259, 5.755, -8.089], [-2.149, 3.891, -7.621], [1.948, 7.624, -7.645], [-5.698, 7.686, -7.591], [-5.761, 3.912, -7.349], [-1.841, 8.021, -7.299], [0.13, 7.708, -6.102], [-3.851, 3.831, -6.052], [-3.852, 7.72, -6.128], [-7.756, 3.846, -6.13], [-0.039, 3.803, -6.207], [0.0, 9.616, -4.76], [-3.846, 5.77, -4.76], [-3.846, 9.616, -4.76], [0.0, 1.923, -4.76], [0.0, 5.77, -4.76], [1.923, 5.77, -3.4], [-1.923, 1.923, -3.4], [-1.923, 5.77, -3.4], [-1.923, 9.616, -3.4], [-5.77, 5.77, -3.4], [1.923, 7.693, -2.04], [-1.923, 3.846, -2.04], [-1.923, 7.693, -2.04], [-5.77, 3.846, -2.04], [-5.77, 7.693, -2.04], [-3.846, 7.693, -0.68], [-7.693, 3.846, -0.68], [0.0, 3.846, -0.68], [0.0, 7.693, -0.68], [-3.846, 3.846, -0.68], [-3.846, 9.616, 0.68], [0.0, 1.923, 0.68], [0.0, 5.77, 0.68], [0.0, 9.616, 0.68], [-3.846, 5.77, 0.68], [-1.923, 5.77, 2.04], [-1.923, 9.616, 2.04], [-5.77, 5.77, 2.04], [1.923, 5.77, 2.04], [-1.923, 1.923, 2.04], [-1.923, 7.693, 3.4], [-5.77, 3.846, 3.4], [-5.77, 7.693, 3.4], [1.923, 7.693, 3.4], [-1.923, 3.846, 3.4], [0.0, 3.846, 4.76], [0.0, 7.693, 4.76], [-3.846, 3.846, 4.76], [-3.846, 7.693, 4.76], [-3.846, 11.539, 4.76], [-0.001, 5.786, 6.128], [0.003, 9.616, 6.128], [-3.837, 5.759, 6.132], [-3.854, 9.614, 6.127], [-0.006, 1.916, 6.1], [-5.787, 5.7, 7.45], [-1.908, 1.971, 7.479], [-1.929, 9.6, 7.483], [1.915, 5.822, 7.497], [-1.909, 5.744, 7.517], [1.771, 3.81, 8.722], [-1.962, 7.681, 8.857], [2.009, 7.786, 8.873], [-5.787, 3.793, 8.871], [-1.889, 3.844, 8.924], [-4.065, 7.619, 10.041], [0.055, 7.704, 10.163], [-3.85, 3.827, 10.206], [0.028, 3.71, 10.313], [-7.635, 3.892, 10.332], [0.81, 5.74, 11.339], [-4.518, 9.584, 11.539], [-4.326, 5.71, 11.577], [-3.75, 2.017, 11.687], [-2.274, 7.996, 11.826], [0.865, 1.873, 11.868], [0.207, 7.599, 12.466], [0.107, 3.977, 12.624], [-3.641, 11.418, 12.695], [-1.748, 1.137, 12.917], [-5.375, 7.42, 13.151], [-1.102, 5.903, 13.14], [-1.522, 10.188, 13.471], [-3.336, 6.328, 13.508], [-2.782, 3.741, 13.683], [-3.66, 8.982, 13.67], [-5.379, 4.853, 13.799], [1.669, 6.177, 14.194], [0.038, 2.205, 14.799], [-3.186, 10.977, 15.145], [-1.77, 7.85, 15.333], [0.992, 8.89, 15.174], [-0.761, 4.949, 15.333], [-4.695, 7.039, 15.43], [-4.471, 3.0, 15.585], [-3.216, 5.218, 15.884], [-4.514, 9.283, 16.266], [-5.788, 5.036, 16.506], [-1.911, 3.116, 16.493], [0.601, 6.702, 16.404], [1.013, 4.099, 16.737], [2.804, 7.968, 16.645], [-4.707, 6.938, 18.113], [-1.075, 5.182, 17.997], [-2.889, 10.668, 17.915], [0.766, 8.907, 17.919], [-0.017, 2.167, 17.928], [-3.887, 4.042, 17.958], [1.907, 5.946, 18.277], [-1.978, 7.929, 18.278], [0.948, 4.046, 19.542], [-2.842, 6.146, 19.731], [2.825, 7.924, 19.364], [-1.031, 9.856, 19.508], [-3.888, 8.861, 19.711], [-0.005, 7.032, 19.625], [-5.831, 4.929, 19.421], [-1.938, 3.144, 19.403], [-3.892, 4.03, 20.918], [-0.061, 2.042, 20.911], [-1.844, 8.057, 21.198], [1.876, 6.133, 21.196], [-2.94, 10.796, 20.939], [0.996, 8.984, 20.851], [-4.875, 6.968, 21.091], [-0.963, 5.001, 20.909]]}, "structure_relaxed_in_r2scan": {"lattice_angstrom": [[3.846, 7.693, 0.0], [-7.693, 3.846, 0.0], [1.427, -0.386, 36.969]], "species": ["Ni", "Ni", "Ni", "Ni", "Ni", "Ni", "Ni", "Ni", "Ga", "Ga", "Ga", "Ga", "Sc", "Sc", "Sc", "Ni", "Sc", "Ni", "Si", "Ni", "Si", "Ni", "Ni", "Si", "Si", "Si", "Ni", "Ni", "Si", "Ni", "Sc", "Si", "Si", "Si", "Si", "Sc", "Si", "Si", "Si", "Si", "Si", "Si", "Si", "Si", "Si", "Si", "Si", "Si", "Si", "Si", "Si", "Si", "Si", "Si", "Si", "Si", "Si", "Si", "Si", "Si", "Si", "Si", "Si", "Si", "Si", "Si", "Si", "Si", "Si", "Si", "Si", "Si", "Si", "Si", "Si", "Si", "Si", "Si", "Si", "Si", "Si", "Si", "Si", "Si", "Si", "Si", "Si", "Si", "Si", "Si", "Si", "Si", "Si", "Si", "Si", "Si", "Si", "Si", "Si", "Si", "Si", "Si", "Si", "Si", "Si", "Si", "Si", "Si", "Si", "Si", "Sc", "Si", "Ni", "Ni", "Ni", "Si", "Si", "Si", "Si", "Ni", "Sc", "Ni", "Ni", "Sc", "Sc", "Ga", "Sc", "Ga", "Ga", "Ga", "Ni", "Ni", "Ni", "Ni", "Ni", "Ni", "Ni", "Ni", "Sc", "Sc", "Sc", "Sc", "Ga", "Ga", "Ga", "Ga", "Ni", "Ni", "Ni", "Ni", "Ni", "Ni", "Ni", "Ni", "Sc", "Sc", "Sc", "Sc", "Ga", "Ga", "Ga", "Ga"], "cartesian_positions_angstrom": [[-4.351, 6.368, -14.57], [0.474, 1.565, -14.577], [-3.317, 3.606, -14.625], [-0.618, 4.323, -14.566], [2.358, 5.342, -14.345], [-1.856, 6.729, -14.153], [2.068, 7.824, -13.964], [-3.259, 10.618, -13.776], [-5.238, 4.499, -13.313], [-1.462, 2.366, -13.283], [-3.388, 8.248, -13.01], [0.157, 6.13, -13.06], [-0.417, 9.15, -13.14], [1.41, 3.404, -12.795], [-2.483, 4.745, -12.335], [0.217, 1.065, -12.05], [2.571, 6.526, -11.88], [-1.701, 7.078, -11.643], [-2.366, 10.624, -11.583], [-2.248, 1.601, -11.097], [-3.931, 6.862, -10.948], [-5.102, 4.953, -10.918], [0.153, 5.237, -10.733], [0.257, 7.542, -10.526], [-0.375, 2.952, -10.636], [-3.94, 2.969, -10.386], [-3.458, 9.024, -10.187], [-5.932, 7.388, -9.892], [-2.0, 7.333, -9.455], [-2.835, 5.186, -9.548], [-7.428, 4.234, -9.47], [2.175, 5.749, -9.244], [-1.748, 9.823, -8.87], [-1.914, 1.95, -8.89], [-4.973, 5.671, -8.731], [-0.282, 5.8, -8.122], [-2.147, 3.896, -7.686], [1.953, 7.618, -7.651], [-5.724, 7.7, -7.594], [-5.757, 3.92, -7.34], [-1.831, 8.082, -7.268], [0.133, 7.705, -6.076], [-3.826, 3.833, -6.077], [-3.867, 7.728, -6.133], [-7.754, 3.843, -6.126], [-0.047, 3.813, -6.209], [0.0, 9.616, -4.76], [-3.846, 5.77, -4.76], [-3.846, 9.616, -4.76], [0.0, 1.923, -4.76], [0.0, 5.77, -4.76], [1.923, 5.77, -3.4], [-1.923, 1.923, -3.4], [-1.923, 5.77, -3.4], [-1.923, 9.616, -3.4], [-5.77, 5.77, -3.4], [1.923, 7.693, -2.04], [-1.923, 3.846, -2.04], [-1.923, 7.693, -2.04], [-5.77, 3.846, -2.04], [-5.77, 7.693, -2.04], [-3.846, 7.693, -0.68], [-7.693, 3.846, -0.68], [0.0, 3.846, -0.68], [0.0, 7.693, -0.68], [-3.846, 3.846, -0.68], [-3.846, 9.616, 0.68], [0.0, 1.923, 0.68], [0.0, 5.77, 0.68], [0.0, 9.616, 0.68], [-3.846, 5.77, 0.68], [-1.923, 5.77, 2.04], [-1.923, 9.616, 2.04], [-5.77, 5.77, 2.04], [1.923, 5.77, 2.04], [-1.923, 1.923, 2.04], [-1.923, 7.693, 3.4], [-5.77, 3.846, 3.4], [-5.77, 7.693, 3.4], [1.923, 7.693, 3.4], [-1.923, 3.846, 3.4], [0.0, 3.846, 4.76], [0.0, 7.693, 4.76], [-3.846, 3.846, 4.76], [-3.846, 7.693, 4.76], [-3.846, 11.539, 4.76], [-0.0, 5.786, 6.129], [0.007, 9.618, 6.126], [-3.836, 5.759, 6.127], [-3.856, 9.612, 6.127], [-0.003, 1.918, 6.105], [-5.778, 5.702, 7.454], [-1.909, 1.974, 7.483], [-1.925, 9.602, 7.478], [1.916, 5.822, 7.501], [-1.914, 5.747, 7.51], [1.767, 3.809, 8.727], [-1.961, 7.682, 8.84], [2.007, 7.786, 8.87], [-5.792, 3.793, 8.872], [-1.897, 3.854, 8.921], [-4.056, 7.614, 10.039], [0.05, 7.651, 10.141], [-3.857, 3.832, 10.216], [0.021, 3.71, 10.31], [-7.638, 3.906, 10.33], [0.862, 5.72, 11.301], [-4.49, 9.596, 11.528], [-4.33, 5.729, 11.599], [-3.756, 2.01, 11.684], [-2.258, 8.011, 11.82], [0.908, 1.887, 11.856], [0.229, 7.57, 12.408], [0.113, 3.997, 12.595], [-3.656, 11.458, 12.679], [-1.782, 1.148, 12.949], [-5.385, 7.43, 13.159], [-1.109, 5.909, 13.14], [-1.518, 10.183, 13.467], [-3.35, 6.344, 13.53], [-2.798, 3.746, 13.702], [-3.649, 9.009, 13.652], [-5.388, 4.832, 13.834], [1.656, 6.184, 14.183], [0.047, 2.239, 14.781], [-3.178, 10.986, 15.138], [-1.782, 7.863, 15.356], [1.006, 8.907, 15.192], [-0.793, 4.999, 15.35], [-4.732, 7.006, 15.44], [-4.472, 3.008, 15.583], [-3.21, 5.224, 15.896], [-4.512, 9.279, 16.214], [-5.826, 5.037, 16.533], [-1.903, 3.133, 16.516], [0.6, 6.714, 16.402], [0.998, 4.086, 16.729], [2.814, 7.99, 16.612], [-4.708, 6.926, 18.141], [-1.085, 5.202, 18.018], [-2.926, 10.633, 17.898], [0.762, 8.901, 17.901], [-0.025, 2.158, 17.936], [-3.911, 4.022, 17.923], [1.914, 5.916, 18.245], [-1.967, 7.944, 18.281], [0.923, 4.066, 19.553], [-2.806, 6.226, 19.775], [2.8, 7.889, 19.363], [-1.04, 9.869, 19.5], [-3.887, 8.845, 19.748], [0.021, 7.059, 19.613], [-5.852, 4.87, 19.402], [-1.929, 3.161, 19.403], [-3.893, 4.05, 20.896], [-0.069, 2.017, 20.902], [-1.799, 8.082, 21.252], [1.867, 6.128, 21.194], [-2.935, 10.786, 20.964], [1.005, 9.006, 20.827], [-4.885, 6.966, 21.108], [-0.966, 5.007, 20.92]]}}], "notes_on_the_results": {"notes": ["at electron barriers under 0.11 eV the Fermi level is inside r²SCAN's own conduction band, whose electrons may hold the barrier up", "in its cell the two crystals have mixed, so the interface isn't abrupt: the barrier there is that of the mixed layer found, and not of the contact's own crystal and face, and the interface energy includes the heat of that reaction, as far as this thin cell and short search let it go", "the search could add or remove atoms at the chemical potentials given, as if from a reservoir, and the interface energy includes what that gained; had the two crystals been their only source, with pure elements left over, the same cells would give 0.27 J/m², or less if those elements reacted in turn"]}, "run_times": ["structure search with the learned potential PET-MAD (162 atoms): 844 s on 16 vCPUs (AMD EPYC).", "r²SCAN relaxation in our DFT code (162 atoms): 122 s on 16 vCPUs (AMD EPYC).", "r²SCAN single point in our DFT code (162 atoms): 2,081 s on 16 vCPUs (Intel Xeon)."]}